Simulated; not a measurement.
{"material": "YB₁₂ on InGaP₂(110)", "family": "metallic compounds on III–V and II–VI semiconductors", "design": {"semiconductor": "InGaP2", "face": "(110)", "contact": "YB12"}, "name": "YB₁₂ on InGaP₂(110)", "semiconductor": "InGaP2", "semiconductor_face": "(110)", "contact": "YB12", "contact_structure": "relaxed from COD 2310102", "contact_space_group": "Fm-3m", "spin": "none, so any magnetic order is left out", "terminating_element": null, "segregated_element": null, "method": "Periodic cells of alternating semiconductor and contact, each with two interfaces and its own orientation of the contact, which takes the strain. The learned potential PET-MAD chose each cell's endings and arrangement. Our DFT code then relaxed all but the semiconductor's middle in r²SCAN (with that build's own PAW datasets, at 480 eV). That build's own runs of the bulk crystals set its energies and levels against tables of the crystals' lattices, energies of formation and HSE06 band edges. Those tables and the comparison with measurements were made beforehand, with older builds of our DFT code. A barrier joins r²SCAN's Fermi level to the bulk's HSE06 band edges through the electrostatic potential in that middle, with spin–orbit coupling in the valence edge. It and the interface energy are means of the cell's two interfaces. The interface energy is against the bulk semiconductor and the strained contact, whose strain energy is the learned potential's, at the chemical potentials given, which are in the middle of any range that is left free, and against the pure element for any added atoms. That with no reservoir has each cell at the potentials that favour it least, of those that the two crystals allow with the difference between the two mixed elements held as given. A relaxation has settled once its forces are under 0.12 eV/Å and the next step promises under 0.03 eV, or once they are under 0.35 eV/Å and two steps have gained under 0.03 eV.", "check_against_measurements": {"summary": "This method failed its comparison with measurements on such contacts. Against 47 published barriers of cleanly laid contacts on III–V crystals, nearly all pure metals and two on an antimony-covered face, it was 0.30 eV off (root mean square), and 0.19 eV too low on average. The difference between two contacts on one crystal was 0.22 eV off, which is worse than the 0.17 eV of predicting none, though the difference between two semiconductors under one metal did beat that. These compounds, the ordered alloys and interface energies are unchecked. So these values are this method's, and aren't known to be a real contact's.", "properties": {}}, "notes": ["with one cell, the barrier is that of the arrangement found, and another search could give a different one", "every interface is clean and at 0 K; the search lets the outer 3 to 4 Å of each crystal mix, which for a reactive metal can take up most or all of the contact, as that may be only 11 Å thick", "the search is short and can miss the lowest arrangement, and the barriers have no image lowering or band bending", "the k-mesh is shifted to leave out the zone's centre, so states at a band's very edge aren't sampled; a negative barrier means that the Fermi level lies in the band, and its size is rough", "VASP supplied the band edges' small steps from the k-mesh to the true extrema, and the spin–orbit shift", "the two mixed elements' chemical potentials differ as the energies of formation of InP and GaP do, or as nearly as the contact allows", "InGaP₂ is an ordered crystal, which stands for the alloy with equal parts"], "caution": "Some of these results are doubtful; see the notes after them.", "electron_barrier_eV": 0.62, "hole_barrier_eV": 1.11, "hse06_band_gap_eV": 1.73, "interface_energy_J_per_m2": null, "interface_energy_with_no_reservoir_J_per_m2": null, "values_are": "means over the cells", "cells_without_a_result": 0, "barrier_standard_error_eV": 0.24, "barrier_standard_error_is": "from the difference between a cell's two interfaces", "chemical_potentials_against_the_elements_eV": {"In": -0.35, "Ga": -0.64, "P": -0.35, "Y": -1.74, "B": -0.14}, "cells": [{"contact_face": "(100)", "contact_strains_percent": [6.9, 1.7], "area_angstrom2": 91.5, "formula": "B144Ga29In27P60Y13", "electron_barrier_eV": 0.62, "hole_barrier_eV": 1.11, "interface_energy_J_per_m2": null, "rough_electron_barriers_at_the_semiconductors_upper_and_lower_faces_from_the_field_in_its_middle_eV": [0.86, 0.38], "k_mesh": [4, 2, 1], "largest_force_eV_per_angstrom": 0.082, "relaxation_settled": true, "thickest_mixed_layer_angstrom": 1.4, "contact_atoms": 157, "contact_atoms_over_3.6_angstrom_from_the_semiconductors": 102, "structure_from_the_learned_potential": {"lattice_angstrom": [[-8.004, 0.0, 0.0], [-4.002, -11.427, 0.0], [3.471, 4.624, 43.88]], "species": ["B", "B", "B", "B", "B", "B", "B", "B", "B", "B", "B", "B", "Y", "Y", "B", "B", "B", "B", "B", "B", "B", "B", "B", "B", "B", "B", "Y", "B", "B", "B", "B", "B", "B", "B", "B", "B", "B", "B", "B", "P", "P", "Ga", "P", "P", "P", "Ga", "Ga", "Ga", "In", "P", "In", "In", "In", "P", "P", "P", "P", "P", "Ga", "P", "Ga", "P", "Ga", "Ga", "In", "In", "In", "In", "P", "P", "P", "P", "Ga", "P", "Ga", "P", "Ga", "P", "Ga", "P", "P", "In", "P", "In", "P", "In", "P", "In", "Ga", "P", "Ga", "P", "Ga", "P", "Ga", "P", "P", "In", "P", "In", "P", "In", "P", "In", "Ga", "P", "Ga", "P", "Ga", "P", "Ga", "P", "P", "In", "P", "In", "P", "In", "P", "In", "Ga", "P", "Ga", "P", "Ga", "P", "Ga", "P", "P", "P", "P", "In", "P", "In", "In", "In", "Ga", "Ga", "Ga", "P", "P", "P", "P", "Ga", "P", "In", "In", "P", "In", "Y", "P", "P", "P", "Ga", "P", "P", "B", "B", "B", "B", "B", "B", "B", "B", "B", "B", "B", "B", "B", "B", "B", "B", "B", "Y", "B", "B", "B", "B", "B", "Y", "Y", "B", "B", "B", "B", "B", "B", "B", "B", "B", "B", "B", "B", "B", "B", "B", "B", "B", "B", "B", "B", "B", "B", "B", "B", "B", "B", "B", "B", "B", "B", "B", "B", "B", "B", "B", "B", "B", "B", "Y", "Y", "Y", "B", "B", "B", "B", "B", "B", "B", "B", "B", "B", "B", "B", "B", "B", "B", "B", "B", "B", "B", "B", "B", "B", "B", "B", "B", "B", "B", "B", "B", "B", "B", "B", "B", "B", "B", "B", "Y", "Y", "Y", "B", "B", "B", "B", "B", "B", "B", "B", "B", "B", "B", "B"], "cartesian_positions_angstrom": [[-1.223, -0.486, -18.42], [-5.206, -4.282, -18.27], [-9.204, -8.148, -18.226], [-10.46, -9.409, -18.299], [-6.475, -3.007, -18.299], [-2.589, -6.909, -18.255], [-6.571, -5.533, -18.192], [-3.823, -0.487, -18.194], [-2.476, -1.814, -18.089], [-6.471, -10.573, -18.083], [-8.001, -4.181, -18.087], [-3.962, -8.236, -18.049], [-6.753, -7.932, -17.118], [-2.766, -4.475, -17.103], [-7.69, -2.739, -17.054], [-9.305, -6.784, -17.031], [-8.038, -5.576, -17.032], [-4.88, -10.963, -17.013], [-3.596, -9.706, -17.025], [-0.909, -1.431, -17.008], [-5.197, -5.625, -16.996], [-5.199, -2.975, -16.978], [-3.918, -6.851, -16.973], [-3.859, -1.705, -16.916], [-9.195, -9.477, -16.931], [-7.857, -10.694, -16.911], [-6.306, -0.521, -16.953], [-8.094, -4.135, -16.137], [-4.033, -8.35, -16.048], [-6.323, -10.44, -16.045], [-2.343, -1.877, -16.026], [-9.104, -8.041, -15.848], [-5.175, -4.349, -15.825], [-6.561, -3.321, -15.713], [-6.705, -5.331, -15.727], [-2.636, -7.271, -15.624], [-10.442, -9.128, -15.601], [-3.288, -0.443, -15.55], [-1.451, -0.444, -15.553], [-5.658, -8.902, -14.864], [-1.832, -3.351, -14.801], [-7.509, -7.033, -14.559], [-6.446, -2.113, -14.279], [-3.922, -4.172, -14.282], [-10.347, -10.224, -13.99], [-4.6, -0.472, -13.984], [-8.105, -0.426, -13.951], [-3.228, -6.331, -13.912], [-5.896, -8.661, -12.16], [-7.969, -7.198, -12.168], [-2.056, -2.723, -12.083], [-9.92, -8.801, -11.956], [-6.085, -2.737, -11.858], [-3.874, -7.176, -11.874], [-4.063, -1.238, -11.814], [-8.11, -1.212, -11.71], [-1.974, -4.448, -10.176], [-5.999, -4.492, -10.077], [-7.988, -5.798, -10.146], [-6.019, -10.053, -10.012], [-3.962, -5.733, -10.002], [-9.999, -10.175, -9.875], [-3.976, 0.022, -9.862], [-0.067, 0.063, -9.802], [-1.977, -2.934, -8.066], [-5.997, -2.897, -8.035], [-6.018, -8.521, -7.993], [-9.998, -8.536, -7.974], [-8.016, -6.979, -8.047], [-3.997, -6.997, -7.993], [-3.968, -1.366, -7.962], [-8.009, -1.354, -7.937], [-8.004, -5.714, -6.003], [-10.005, -10.119, -6.003], [-4.002, -5.714, -6.003], [-6.003, -10.119, -6.003], [-4.002, 0.0, -6.003], [-6.003, -4.406, -6.003], [-0.0, 0.0, -6.003], [-2.001, -4.406, -6.003], [-8.004, -7.021, -4.002], [-10.005, -8.57, -4.002], [-4.002, -7.021, -4.002], [-6.003, -8.57, -4.002], [-4.002, -1.308, -4.002], [-6.003, -2.857, -4.002], [-8.004, -1.308, -4.002], [-2.001, -2.857, -4.002], [-8.004, -5.714, -2.001], [-10.005, -10.119, -2.001], [-4.002, -5.714, -2.001], [-6.003, -10.119, -2.001], [-4.002, 0.0, -2.001], [-6.003, -4.406, -2.001], [-0.0, 0.0, -2.001], [-2.001, -4.406, -2.001], [-8.004, -7.021, 0.0], [-10.005, -8.57, 0.0], [-4.002, -7.021, 0.0], [-6.003, -8.57, 0.0], [-4.002, -1.308, 0.0], [-6.003, -2.857, 0.0], [-8.004, -1.308, 0.0], [-2.001, -2.857, 0.0], [-8.004, -5.714, 2.001], [-10.005, -10.119, 2.001], [-4.002, -5.714, 2.001], [-6.003, -10.119, 2.001], [-4.002, 0.0, 2.001], [-6.003, -4.406, 2.001], [-0.0, 0.0, 2.001], [-2.001, -4.406, 2.001], [-8.004, -7.021, 4.002], [-10.005, -8.57, 4.002], [-4.002, -7.021, 4.002], [-6.003, -8.57, 4.002], [-4.002, -1.308, 4.002], [-6.003, -2.857, 4.002], [-8.004, -1.308, 4.002], [-2.001, -2.857, 4.002], [-8.004, -5.714, 6.003], [-10.005, -10.119, 6.003], [-4.002, -5.714, 6.003], [-6.003, -10.119, 6.003], [-4.002, 0.0, 6.003], [-6.003, -4.406, 6.003], [-0.0, 0.0, 6.003], [-2.001, -4.406, 6.003], [-3.995, -7.042, 7.9], [-4.03, -1.384, 7.969], [-7.987, -7.069, 8.041], [-6.09, -2.853, 7.978], [-8.024, -1.257, 8.112], [-5.961, -8.619, 8.013], [-1.96, -2.873, 8.048], [-10.031, -8.611, 8.058], [-8.068, -5.581, 9.845], [-4.076, 0.204, 9.645], [-3.961, -5.69, 9.799], [-5.99, -4.368, 10.029], [-6.036, -10.232, 10.021], [-2.032, -4.337, 10.146], [-10.028, -10.086, 10.167], [-7.956, -0.086, 10.263], [-4.099, -7.242, 11.473], [-6.316, -8.402, 11.737], [-5.667, -2.661, 11.932], [-7.731, -1.298, 12.424], [-10.326, -8.829, 12.462], [-8.923, -3.926, 12.698], [-8.358, -7.07, 12.531], [-3.406, -1.843, 12.786], [-4.137, 0.222, 13.233], [-4.356, -6.11, 13.451], [-6.206, -10.085, 13.81], [-6.094, -4.433, 13.866], [-7.27, -0.41, 14.233], [-10.992, -10.016, 14.418], [-7.665, -7.214, 14.411], [-3.23, -2.728, 14.551], [-3.128, -4.629, 14.608], [-5.828, -7.181, 14.662], [-5.646, 0.301, 14.675], [-1.743, -3.6, 15.001], [-4.58, -10.819, 14.904], [-6.796, -8.653, 15.032], [-4.614, -3.731, 15.137], [-6.845, -5.841, 15.15], [-8.469, -0.922, 15.747], [-9.742, -9.692, 15.78], [-8.4, -8.389, 15.792], [-1.82, -2.136, 15.842], [-8.433, -6.204, 15.846], [-2.936, -7.287, 16.067], [-9.816, -4.995, 15.916], [-5.733, -0.987, 15.87], [-4.465, -2.206, 15.912], [-4.117, -9.494, 15.908], [-5.403, -8.227, 16.027], [-7.283, -3.279, 15.989], [-3.267, 0.146, 16.026], [-4.19, -5.07, 16.117], [-5.451, -6.305, 16.132], [-4.484, -10.987, 16.876], [-4.5, -3.576, 17.028], [-7.002, -8.631, 17.013], [-7.092, -0.893, 17.043], [-7.032, -5.96, 17.062], [-8.344, -7.314, 17.174], [-3.105, -2.248, 17.158], [-1.725, -3.53, 17.043], [-10.974, -9.807, 17.183], [-9.718, -11.05, 17.092], [-2.993, -4.804, 17.308], [-5.762, -7.328, 17.447], [-5.795, -3.477, 18.223], [-5.755, -11.088, 18.164], [-9.678, -7.31, 18.327], [-7.081, -4.724, 18.295], [-3.06, -1.002, 18.402], [-10.987, -8.594, 18.452], [-7.075, -2.134, 18.339], [-7.062, -9.866, 18.272], [-2.994, -6.009, 18.541], [-8.431, -3.464, 18.364], [-8.45, -11.11, 18.384], [-4.503, -7.316, 18.659], [-8.401, -2.093, 19.544], [-8.343, -9.718, 19.552], [-4.42, -5.873, 19.627], [-5.68, -2.28, 19.551], [-5.654, -9.972, 19.546], [-9.59, -6.131, 19.647], [-8.363, -4.851, 19.561], [-4.43, -1.044, 19.556], [-4.361, -8.758, 19.61], [-5.703, -4.66, 19.567], [-1.624, -0.816, 19.54], [-9.604, -8.484, 19.638], [-7.134, -7.285, 19.596], [-3.076, -3.478, 19.581], [-11.061, -11.109, 19.551], [-8.468, -3.469, 20.7], [-8.46, -11.103, 20.692], [-4.502, -7.318, 20.617], [-7.074, -2.209, 20.786], [-7.052, -9.853, 20.795], [-3.034, -5.988, 20.756], [-7.066, -4.724, 20.812], [-3.066, -0.966, 20.74], [-11.029, -8.606, 20.791], [-5.767, -3.468, 20.905], [-5.77, -11.112, 20.917], [-9.757, -7.306, 20.974], [-1.746, -3.476, 21.899], [-9.75, -11.108, 21.887], [-5.764, -7.303, 21.84], [-3.053, -4.723, 21.986], [-7.07, -0.942, 22.028], [-7.04, -8.596, 22.03], [-3.066, -2.236, 21.996], [-11.051, -9.866, 21.997], [-7.041, -5.992, 22.046], [-4.485, -3.488, 22.124], [-4.484, -11.094, 22.131], [-8.5, -7.302, 22.2], [-4.395, -2.091, 23.227], [-4.334, -9.689, 23.239], [-8.398, -5.873, 23.217], [-1.667, -2.299, 23.245], [-9.678, -9.942, 23.244], [-5.59, -6.151, 23.182], [-4.336, -4.894, 23.238], [-8.427, -1.062, 23.216], [-8.382, -8.732, 23.216], [-9.687, -4.665, 23.241], [-5.646, -0.844, 23.237], [-5.596, -8.445, 23.187], [-3.092, -7.293, 23.248], [-7.108, -3.486, 23.222], [-7.091, -11.117, 23.22], [-4.455, -3.481, 24.369], [-4.464, -11.108, 24.349], [-8.49, -7.301, 24.218], [-3.07, -2.17, 24.428], [-11.065, -9.848, 24.517], [-7.0, -6.021, 24.352], [-3.058, -4.738, 24.512], [-7.081, -1.022, 24.38], [-7.001, -8.567, 24.366], [-1.77, -3.504, 24.591], [-9.801, -11.102, 24.585], [-5.683, -7.295, 24.527]]}, "structure_relaxed_in_r2scan": {"lattice_angstrom": [[-8.004, 0.0, 0.0], [-4.002, -11.427, 0.0], [3.474, 4.645, 43.863]], "species": ["B", "B", "B", "B", "B", "B", "B", "B", "B", "B", "B", "B", "Y", "Y", "B", "B", "B", "B", "B", "B", "B", "B", "B", "B", "B", "B", "Y", "B", "B", "B", "B", "B", "B", "B", "B", "B", "B", "B", "B", "P", "P", "Ga", "P", "P", "P", "Ga", "Ga", "Ga", "In", "P", "In", "In", "In", "P", "P", "P", "P", "P", "Ga", "P", "Ga", "P", "Ga", "Ga", "In", "In", "In", "In", "P", "P", "P", "P", "Ga", "P", "Ga", "P", "Ga", "P", "Ga", "P", "P", "In", "P", "In", "P", "In", "P", "In", "Ga", "P", "Ga", "P", "Ga", "P", "Ga", "P", "P", "In", "P", "In", "P", "In", "P", "In", "Ga", "P", "Ga", "P", "Ga", "P", "Ga", "P", "P", "In", "P", "In", "P", "In", "P", "In", "Ga", "P", "Ga", "P", "Ga", "P", "Ga", "P", "P", "P", "P", "In", "P", "In", "In", "In", "Ga", "Ga", "Ga", "P", "P", "P", "P", "Ga", "P", "In", "In", "P", "In", "Y", "P", "P", "P", "Ga", "P", "P", "B", "B", "B", "B", "B", "B", "B", "B", "B", "B", "B", "B", "B", "B", "B", "B", "B", "Y", "B", "B", "B", "B", "B", "Y", "Y", "B", "B", "B", "B", "B", "B", "B", "B", "B", "B", "B", "B", "B", "B", "B", "B", "B", "B", "B", "B", "B", "B", "B", "B", "B", "B", "B", "B", "B", "B", "B", "B", "B", "B", "B", "B", "B", "B", "Y", "Y", "Y", "B", "B", "B", "B", "B", "B", "B", "B", "B", "B", "B", "B", "B", "B", "B", "B", "B", "B", "B", "B", "B", "B", "B", "B", "B", "B", "B", "B", "B", "B", "B", "B", "B", "B", "B", "B", "Y", "Y", "Y", "B", "B", "B", "B", "B", "B", "B", "B", "B", "B", "B", "B"], "cartesian_positions_angstrom": [[-1.251, -0.507, -18.43], [-5.211, -4.322, -18.241], [-9.21, -8.155, -18.203], [-10.448, -9.45, -18.271], [-6.458, -2.999, -18.244], [-2.594, -6.911, -18.216], [-6.568, -5.567, -18.176], [-3.825, -0.506, -18.158], [-2.475, -1.842, -18.083], [-6.463, -10.578, -18.076], [-8.018, -4.201, -18.063], [-3.959, -8.255, -18.043], [-6.745, -7.929, -17.09], [-2.756, -4.497, -17.081], [-7.752, -2.775, -17.062], [-9.317, -6.785, -17.006], [-8.024, -5.609, -17.026], [-4.902, -10.977, -17.033], [-3.635, -9.722, -17.033], [-0.941, -1.458, -17.026], [-5.216, -5.667, -16.96], [-5.152, -3.03, -16.967], [-3.939, -6.873, -16.957], [-3.839, -1.783, -16.92], [-9.164, -9.461, -16.92], [-7.84, -10.663, -16.92], [-6.297, -0.565, -16.953], [-8.095, -4.163, -16.127], [-4.032, -8.385, -16.023], [-6.327, -10.452, -16.045], [-2.348, -1.894, -16.016], [-9.096, -8.041, -15.825], [-5.178, -4.374, -15.799], [-6.556, -3.33, -15.734], [-6.7, -5.348, -15.717], [-2.636, -7.298, -15.613], [-10.443, -9.142, -15.608], [-3.284, -0.454, -15.556], [-1.455, -0.458, -15.564], [-5.643, -8.928, -14.847], [-1.818, -3.358, -14.766], [-7.485, -7.022, -14.515], [-6.446, -2.096, -14.314], [-3.909, -4.147, -14.273], [-10.352, -10.218, -13.981], [-4.619, -0.459, -14.003], [-8.1, -0.422, -13.965], [-3.268, -6.325, -13.921], [-5.897, -8.68, -12.16], [-7.972, -7.19, -12.151], [-2.043, -2.726, -12.069], [-9.937, -8.782, -11.956], [-6.064, -2.732, -11.879], [-3.89, -7.178, -11.865], [-4.045, -1.233, -11.83], [-8.098, -1.216, -11.721], [-1.982, -4.446, -10.176], [-6.005, -4.48, -10.09], [-7.99, -5.792, -10.139], [-6.022, -10.057, -10.007], [-3.976, -5.736, -10.005], [-10.007, -10.172, -9.886], [-3.98, 0.022, -9.871], [-0.072, 0.06, -9.807], [-1.983, -2.933, -8.07], [-6.001, -2.899, -8.045], [-6.021, -8.517, -7.996], [-10.0, -8.538, -7.977], [-8.019, -6.98, -8.044], [-3.999, -7.0, -7.992], [-3.975, -1.366, -7.967], [-8.012, -1.356, -7.939], [-8.004, -5.714, -6.003], [-10.005, -10.119, -6.003], [-4.002, -5.714, -6.003], [-6.003, -10.119, -6.003], [-4.002, 0.0, -6.003], [-6.003, -4.406, -6.003], [0.0, 0.0, -6.003], [-2.001, -4.406, -6.003], [-8.004, -7.021, -4.002], [-10.005, -8.57, -4.002], [-4.002, -7.021, -4.002], [-6.003, -8.57, -4.002], [-4.002, -1.308, -4.002], [-6.003, -2.857, -4.002], [-8.004, -1.308, -4.002], [-2.001, -2.857, -4.002], [-8.004, -5.714, -2.001], [-10.005, -10.119, -2.001], [-4.002, -5.714, -2.001], [-6.003, -10.119, -2.001], [-4.002, 0.0, -2.001], [-6.003, -4.406, -2.001], [0.0, 0.0, -2.001], [-2.001, -4.406, -2.001], [-8.004, -7.021, 0.0], [-10.005, -8.57, 0.0], [-4.002, -7.021, 0.0], [-6.003, -8.57, 0.0], [-4.002, -1.308, 0.0], [-6.003, -2.857, 0.0], [-8.004, -1.308, 0.0], [-2.001, -2.857, 0.0], [-8.004, -5.714, 2.001], [-10.005, -10.119, 2.001], [-4.002, -5.714, 2.001], [-6.003, -10.119, 2.001], [-4.002, 0.0, 2.001], [-6.003, -4.406, 2.001], [0.0, 0.0, 2.001], [-2.001, -4.406, 2.001], [-8.004, -7.021, 4.002], [-10.005, -8.57, 4.002], [-4.002, -7.021, 4.002], [-6.003, -8.57, 4.002], [-4.002, -1.308, 4.002], [-6.003, -2.857, 4.002], [-8.004, -1.308, 4.002], [-2.001, -2.857, 4.002], [-8.004, -5.714, 6.003], [-10.005, -10.119, 6.003], [-4.002, -5.714, 6.003], [-6.003, -10.119, 6.003], [-4.002, 0.0, 6.003], [-6.003, -4.406, 6.003], [0.0, 0.0, 6.003], [-2.001, -4.406, 6.003], [-4.057, -7.037, 7.91], [-4.056, -1.348, 7.886], [-7.998, -7.095, 7.98], [-6.082, -2.845, 7.985], [-8.029, -1.237, 8.122], [-5.994, -8.691, 8.078], [-1.998, -2.819, 8.036], [-10.076, -8.592, 8.076], [-8.047, -5.456, 9.63], [-4.278, -0.161, 9.924], [-4.013, -5.667, 9.816], [-6.013, -4.3, 10.112], [-6.205, -10.322, 10.048], [-2.034, -4.329, 10.126], [-10.089, -10.023, 10.152], [-8.028, 0.03, 10.289], [-4.154, -7.225, 11.506], [-6.37, -8.426, 11.705], [-5.321, -2.059, 11.486], [-7.562, -1.259, 12.454], [-10.345, -8.812, 12.462], [-8.617, -3.846, 12.533], [-8.35, -7.079, 12.614], [-3.262, -1.793, 12.973], [-4.08, 0.238, 13.313], [-4.338, -6.089, 13.472], [-6.189, -10.047, 13.835], [-6.08, -4.429, 13.893], [-7.204, -0.377, 14.251], [-10.976, -9.987, 14.45], [-7.636, -7.209, 14.458], [-3.199, -2.724, 14.659], [-3.105, -4.678, 14.717], [-5.808, -7.182, 14.718], [-5.6, 0.338, 14.754], [-1.703, -3.618, 14.852], [-4.562, -10.825, 14.933], [-6.781, -8.647, 15.083], [-4.615, -3.755, 15.166], [-6.799, -5.823, 15.179], [-8.476, -0.949, 15.78], [-9.719, -9.664, 15.814], [-8.373, -8.392, 15.835], [-1.775, -2.19, 15.864], [-8.378, -6.158, 15.888], [-2.874, -7.248, 15.973], [-9.712, -4.928, 15.943], [-5.753, -1.027, 15.852], [-4.482, -2.227, 15.937], [-4.145, -9.502, 15.967], [-5.414, -8.225, 16.099], [-7.306, -3.298, 15.967], [-3.182, 0.072, 16.017], [-4.23, -5.066, 16.198], [-5.449, -6.321, 16.206], [-4.463, -10.992, 16.898], [-4.532, -3.581, 17.05], [-7.003, -8.664, 17.015], [-7.09, -0.906, 17.045], [-7.023, -5.939, 17.083], [-8.322, -7.303, 17.209], [-3.078, -2.263, 17.153], [-1.694, -3.522, 17.129], [-10.94, -9.782, 17.188], [-9.694, -11.068, 17.044], [-2.944, -4.808, 17.306], [-5.836, -7.329, 17.504], [-5.795, -3.469, 18.25], [-5.726, -11.101, 18.184], [-9.677, -7.299, 18.361], [-7.08, -4.717, 18.325], [-3.051, -1.007, 18.387], [-10.967, -8.583, 18.45], [-7.073, -2.133, 18.347], [-7.061, -9.896, 18.261], [-2.966, -5.996, 18.542], [-8.418, -3.456, 18.385], [-8.417, -11.133, 18.319], [-4.584, -7.323, 18.722], [-8.39, -2.105, 19.563], [-8.346, -9.774, 19.549], [-4.409, -5.877, 19.623], [-5.68, -2.248, 19.554], [-5.652, -9.969, 19.539], [-9.591, -6.068, 19.67], [-8.356, -4.827, 19.596], [-4.424, -1.008, 19.55], [-4.373, -8.758, 19.615], [-5.707, -4.673, 19.57], [-1.621, -0.832, 19.546], [-9.611, -8.541, 19.641], [-7.198, -7.285, 19.66], [-3.05, -3.509, 19.61], [-11.004, -11.075, 19.57], [-8.432, -3.454, 20.749], [-8.424, -11.115, 20.76], [-4.516, -7.319, 20.621], [-7.054, -2.187, 20.799], [-7.039, -9.859, 20.793], [-3.02, -5.976, 20.767], [-7.045, -4.721, 20.827], [-3.056, -0.956, 20.76], [-11.021, -8.619, 20.795], [-5.74, -3.453, 20.88], [-5.741, -11.115, 20.898], [-9.742, -7.309, 20.952], [-1.728, -3.461, 21.929], [-9.729, -11.115, 21.926], [-5.757, -7.305, 21.883], [-3.036, -4.727, 21.994], [-7.059, -0.939, 22.011], [-7.031, -8.608, 22.025], [-3.054, -2.214, 21.992], [-11.042, -9.866, 21.998], [-7.026, -5.972, 22.058], [-4.436, -3.471, 22.064], [-4.442, -11.11, 22.064], [-8.504, -7.304, 22.215], [-4.393, -2.12, 23.236], [-4.35, -9.738, 23.24], [-8.392, -5.872, 23.221], [-1.665, -2.273, 23.246], [-9.683, -9.918, 23.26], [-5.596, -6.082, 23.185], [-4.345, -4.85, 23.234], [-8.418, -1.036, 23.216], [-8.374, -8.738, 23.224], [-9.688, -4.667, 23.255], [-5.659, -0.874, 23.251], [-5.622, -8.518, 23.199], [-3.159, -7.301, 23.202], [-7.06, -3.488, 23.22], [-7.051, -11.08, 23.2], [-4.44, -3.474, 24.413], [-4.444, -11.127, 24.401], [-8.533, -7.303, 24.183], [-3.065, -2.17, 24.443], [-11.068, -9.851, 24.514], [-6.982, -6.016, 24.359], [-3.059, -4.725, 24.513], [-7.089, -1.012, 24.413], [-6.987, -8.553, 24.405], [-1.757, -3.492, 24.586], [-9.789, -11.099, 24.576], [-5.678, -7.29, 24.504]]}}], "notes_on_the_results": {"why_null": "Values of interface_energy_J_per_m2 and interface_energy_with_no_reservoir_J_per_m2 that aren't known to be sound are left out.", "notes": ["in cell 1 the two interfaces together are rich in the semiconductor's anions, as the search could choose among a face's endings and add atoms; a real contact with fewer to draw on could have another barrier", "the search could add or remove atoms at the chemical potentials given, as if from a reservoir"]}, "run_times": ["structure search with the learned potential PET-MAD (273 atoms): 879 s on 16 vCPUs (Intel Xeon).", "r²SCAN relaxation of a contact's cell in our DFT code (273 atoms): 377 s on 32 vCPUs (AMD EPYC).", "r²SCAN single point of a contact's cell in our DFT code (273 atoms): 88 s on 32 vCPUs (AMD EPYC).", "r²SCAN single point of the bulk semiconductor in our DFT code (4 atoms): 4 s on 16 vCPUs (AMD EPYC).", "r²SCAN single points of the bulk references in our DFT code, 6 runs (1 to 13 atoms): 4 to 11 s each on 8 vCPUs (AMD EPYC, Intel Xeon).", "r²SCAN single points of the bulk references in our DFT code (2 atoms): 5 s on 16 vCPUs (AMD EPYC)."]}